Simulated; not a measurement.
{"formula": "Tl2AgUSe4", "space_group": "P2/m", "property": "Bader charges", "method": {"name": "r²SCAN+rVV10, with Bader's analysis of the density", "program": "our DFT code", "known_error": "In our tests on over 100 crystals, our DFT code's and VASP's mean charges of an element differed by 0.01 e in the median, and by about 0.3 e at most, in perchlorates, where our DFT code's match a calculation with all the electrons."}, "notes": ["Sites are numbered by element in the order of the structure's list, and are given only where an element's atoms differ by 0.05 e or more.", "A Bader charge is not an oxidation state: in a salt it's usually smaller, and in an alloy it also counts how the atoms share the space.", "Our own script averages the atoms' charges, and gives any maximum of the density on a bond between two like atoms of a non-metal or metalloid to those atoms.", "The values leave out spin–orbit coupling.", "The remaining notes are on the crystal's structure and ground state.", "A partly filled 5f shell has several states in r²SCAN, and a calculation can end in one that is up to 0.1 eV per atom above the lowest, with another gap and another ranking of the magnetic orders.", "The ground state's moments on uranium are the spins alone, without the orbital moments that spin–orbit coupling brings. The real moments on uranium, and their order, may be quite different, or they may vanish.", "r²SCAN puts the filled 5f levels of uranium too high and the empty ones too low, so the real gap may be much wider than r²SCAN's.", "The ground state's two gaps alone don't show whether spin–orbit coupling has inverted the bands.", "r²SCAN+rVV10 can choose the wrong magnetic order, or give one to a crystal that really has none."], "structure": {"cell": {"a": 6.678, "b": 4.201, "c": 8.058, "beta": 107.36}, "sites": [["Tl", "1a", 0, 0, 0], ["Tl", "1e", 0.5, 0.5, 0], ["Ag", "1f", 0, 0.5, 0.5], ["U", "1g", 0.5, 0, 0.5], ["Se", "2m", 0.2524, 0, 0.7094], ["Se", "2n", 0.2702, 0.5, 0.2939]], "relaxed_in": "r²SCAN+rVV10", "starting_structure": "a calculated one from the Alexandria database"}, "values": {"mean_charges_e": {"Tl": 0.55, "Ag": 0.4, "U": 1.97, "Se": -0.87}, "charges_of_unlike_sites_e": {"Tl1": 0.58, "Tl2": 0.52, "Se1": -0.82, "Se2": -0.91}, "mean_basin_volumes_Å3": {"Tl": 29.2, "Ag": 19.6, "U": 20.1, "Se": 29.4}}, "ground_state": {"method": "r²SCAN+rVV10", "program": "our DFT code", "energy_above_hull_meV_per_atom": 45, "magnetic_order": "antiferromagnetic"}, "run_times": {"this_property": ["Our DFT code, r²SCAN+rVV10 single point with Bader charges (16 atoms, 192 k-points, spin-polarised): 2.1 min on 16 vCPUs (Intel Xeon)."]}}